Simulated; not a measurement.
{"formula": "Na2Ca3Si3O10", "space_group": "C2/c", "property": "phonon spectrum", "method": {"name": "harmonic phonons by finite displacements in r²SCAN", "program": "The DFT code for the forces and phonopy 4.13 for the interpolation, with our own scripts for the force constants and sums", "known_error": "In our tests of r²SCAN on insulators without moments, the highest optical frequency at Γ, without any longitudinal shift, was typically 1.3% from the measured one (91 crystals) and the entropy at 298 K 1.2% (62), with nine in ten within about 6 and 4%, but one soft polar mode was 30% too low."}, "notes": ["The force constants are from frozen waves at 6 distinct wavevectors, on a superlattice that is at least 10 Å across.", "The LO–TO splitting is from Born charges and ε∞ found by perturbation theory with r²SCAN.", "The optical frequencies at Γ are without the shift of the longitudinal modes.", "The sums over the modes are given whether or not the crystal survives to each temperature, and leave out anharmonicity and thermal expansion.", "An instability between the calculated wavevectors could be missed, as could a weak one to a uniform strain.", "The Debye temperature is that of a Debye spectrum with the same mean frequency, and can lie far from the usual one, which rests on the sound waves.", "The dispersion's lines are in the reciprocal axes of the conventional cell, and run from Γ up to the wave that doubles the primitive cell. A point with * is interpolated, which is least sure for the lowest branches, and can make a real mode imaginary. At ζ = 0 the longitudinal modes have their shift for that direction. Only the lowest and the highest modes are listed, and … stands for the rest.", "Wavevectors q are in the reciprocal axes of the conventional cell.", "The remaining notes are on the crystal's structure and ground state.", "The gap in r²SCAN is typically 20 to 30% too narrow, by our tests."], "structure": {"cell": {"a": 16.286, "b": 5.134, "c": 11.315, "beta": 93.16}, "sites": [["Na", "8f", 0.0441, 0.232, 0.9656], ["Ca", "4c", 0.25, 0.25, 0], ["Ca", "8f", 0.1519, 0.2363, 0.7074], ["Si", "4e", 0, 0.2042, 0.25], ["Si", "8f", 0.1512, 0.312, 0.3964], ["O", "8f", 0.043, 0.0366, 0.1507], ["O", "8f", 0.0677, 0.4146, 0.314], ["O", "8f", 0.1413, 0.4392, 0.5261], ["O", "8f", 0.1554, -0.0004, 0.3909], ["O", "8f", 0.227, 0.4635, 0.3375]], "relaxed_in": "r²SCAN", "starting_structure": "a measured one from the Crystallography Open Database"}, "values": {"has_imaginary_modes": false, "highest_frequency_cm-1": 1061, "optical_frequencies_at_gamma_cm-1": [96, 97, 113, 118, 127, 127, 128, 137, 138, 152, 157, 161, 164, 164, 165, 175, 179, 180, 191, 191, 193, 200, 202, 205, 213, 213, 215, 218, 221, 222, 237, 237, 242, 242, 244, 256, 259, 261, 262, 266, 270, 272, 276, 282, 288, 288, 291, 295, 295, 300, 303, 328, 345, 346, 348, 357, 361, 367, 372, 377, 391, 409, 410, 428, 432, 432, 435, 440, 485, 488, 493, 499, 501, 508, 514, 519, 524, 543, 557, 569, 572, 681, 687, 691, 692, 827, 837, 850, 855, 899, 905, 912, 913, 918, 924, 929, 936, 936, 961, 980, 983, 989, 1000, 1002, 1027], "highest_longitudinal_frequency_at_gamma_cm-1": 1061, "frequencies_at_zone_boundary_cm-1": {"q = (1, 0, 0)": [46, 64, 80, 82, 92, 110, 112, 124, 128, 129, 136, 140, 142, 148, 152, 157, 170, 173, 175, 179, 182, 192, 195, 195, 201, 207, 209, 216, 219, 222, 224, 229, 230, 233, 239, 239, 242, 244, 249, 256, 257, 262, 268, 269, 269, 278, 280, 283, 292, 295, 299, 301, 301, 304, 331, 348, 348, 348, 362, 363, 377, 378, 383, 390, 393, 416, 430, 430, 431, 441, 444, 480, 488, 493, 505, 511, 517, 519, 528, 529, 538, 565, 571, 576, 682, 689, 691, 694, 831, 858, 861, 867, 898, 904, 907, 916, 924, 934, 935, 944, 948, 953, 980, 984, 986, 993, 1021, 1034], "q = (0, 0, 1/2)": [58, 58, 63, 63, 100, 100, 108, 108, 129, 129, 137, 137, 155, 155, 161, 161, 170, 170, 174, 174, 185, 185, 193, 193, 197, 197, 209, 209, 214, 214, 231, 231, 232, 232, 236, 236, 248, 248, 253, 253, 262, 262, 268, 268, 281, 281, 286, 286, 291, 291, 298, 298, 305, 305, 344, 344, 348, 348, 361, 361, 366, 366, 385, 385, 411, 411, 431, 431, 438, 438, 472, 472, 493, 493, 504, 504, 507, 507, 536, 536, 546, 546, 571, 571, 685, 685, 692, 692, 837, 837, 852, 852, 903, 903, 912, 912, 927, 927, 936, 936, 964, 964, 986, 986, 994, 994, 1029, 1029], "q = (1, 0, 1/2)": [65, 65, 89, 89, 94, 94, 108, 108, 113, 113, 135, 135, 155, 155, 170, 170, 173, 173, 178, 178, 185, 185, 197, 197, 206, 206, 210, 210, 212, 212, 222, 222, 233, 233, 240, 240, 245, 245, 252, 252, 261, 261, 266, 266, 271, 271, 284, 284, 295, 295, 297, 297, 305, 305, 339, 339, 354, 354, 365, 365, 374, 374, 384, 384, 406, 406, 430, 430, 443, 443, 457, 457, 489, 489, 498, 498, 521, 521, 526, 526, 554, 554, 575, 575, 686, 686, 693, 693, 841, 841, 864, 864, 900, 900, 908, 908, 933, 933, 942, 942, 947, 947, 983, 983, 989, 989, 1031, 1031], "q = (1/2, 1/2, 1/2)": [68, 87, 105, 112, 118, 119, 122, 127, 136, 137, 142, 146, 148, 152, 155, 161, 164, 171, 175, 175, 177, 178, 185, 192, 195, 199, 200, 204, 210, 214, 216, 221, 227, 231, 232, 232, 236, 238, 241, 241, 250, 255, 261, 265, 273, 275, 277, 287, 288, 292, 296, 298, 300, 304, 316, 320, 357, 358, 364, 369, 382, 389, 389, 405, 406, 424, 428, 430, 438, 444, 447, 458, 489, 490, 492, 495, 496, 515, 525, 526, 532, 534, 576, 579, 678, 690, 701, 709, 826, 831, 854, 855, 897, 898, 915, 919, 921, 922, 923, 929, 950, 954, 1000, 1000, 1006, 1016, 1032, 1044], "q = (1/2, 1/2, 0)": [84, 85, 102, 112, 114, 123, 126, 132, 134, 136, 141, 142, 148, 153, 154, 156, 160, 163, 165, 180, 180, 186, 187, 187, 195, 198, 203, 210, 210, 215, 218, 222, 227, 228, 229, 232, 234, 236, 241, 247, 249, 250, 264, 264, 270, 273, 276, 282, 290, 294, 295, 296, 301, 307, 320, 324, 358, 359, 363, 368, 382, 387, 391, 397, 414, 423, 428, 437, 440, 440, 448, 451, 484, 485, 493, 495, 512, 513, 522, 526, 529, 535, 574, 580, 683, 683, 705, 706, 828, 830, 853, 857, 897, 898, 913, 915, 920, 921, 923, 935, 946, 961, 993, 1006, 1009, 1011, 1036, 1042]}, "dispersion_cm-1": {"(ζ, 0, 0)": {"ζ = 0": [0, 0, 0, 96, 97, 116, 118, 127, 127, 129, 137, 138, 154, 157, 161, 164, 165, "…", 983, 989, 1000, 1021, 1027], "ζ = 1/2*": [32, 44, 70, 81, 98, 107, 113, 118, 125, 132, 137, 143, 149, 150, 160, "…", 984, 988, 995, 1021, 1031], "ζ = 1": [46, 64, 80, 82, 92, 110, 112, 124, 128, 129, 136, 140, 142, 148, 152, "…", 984, 986, 993, 1021, 1034]}, "(0, ζ, 0)": {"ζ = 0": [0, 0, 0, 96, 97, 113, 118, 127, 127, 129, 137, 140, 152, 157, 161, 164, 164, "…", 983, 989, 1002, 1027, 1061], "ζ = 1/2*": [86, 87, 102, 113, 115, 121, 126, 128, 135, 135, 139, 143, 149, 150, 154, "…", 1004, 1010, 1014, 1033, 1043], "ζ = 1": [46, 64, 80, 82, 92, 110, 112, 124, 128, 129, 136, 140, 142, 148, 152, "…", 984, 986, 993, 1021, 1034]}, "(0, 0, ζ)": {"ζ = 0": [0, 0, 0, 96, 97, 114, 118, 127, 129, 129, 137, 138, 153, 157, 161, 164, 164, 165, "…", 989, 989, 1000, 1027, 1030], "ζ = 1/4*": [30, 31, 52, 82, 93, 102, 115, 126, 130, 133, 139, 141, 153, 155, 157, "…", 988, 990, 998, 1027, 1030], "ζ = 1/2": [58, 58, 63, 63, 100, 100, 108, 108, 129, 129, 137, 137, 155, 155, 161, 161, 170, 170, 174, 174, 185, 185, 193, 193, 197, 197, 209, 209, 214, 214, "…", 936, 936, 964, 964, 986, 986, 994, 994, 1029, 1029]}}, "density_of_states": {"bin_width_cm-1": 100, "percent_of_modes": [3, 20, 24, 11, 11, 8, 3, 1, 5, 10, 4]}, "mean_frequency_cm-1": 424, "mean_frequency_by_element_cm-1": {"Na": 199, "Ca": 227, "Si": 584, "O": 479}, "debye_temperature_of_the_mean_frequency_K": 813, "widest_gap_cm-1": 117, "branch_groups": [{"branches": 84, "range_cm-1": [0, 580], "kinetic_energy_percent": {"O": 53, "Ca": 21, "Na": 14, "Si": 12}}, {"branches": 4, "range_cm-1": [678, 709], "kinetic_energy_percent": {"O": 59, "Si": 40}}, {"branches": 4, "range_cm-1": [826, 887], "kinetic_energy_percent": {"O": 80, "Si": 20}}, {"branches": 16, "range_cm-1": [896, 1061], "kinetic_energy_percent": {"O": 63, "Si": 37}}], "zero_point_energy_meV_per_atom": 78.8, "vibrational_free_energy_meV_per_atom": {"50 K": 79, "100 K": 78, "200 K": 70, "298 K": 55, "600 K": -23, "1000 K": -181}, "vibrational_entropy_J_per_K_mol_atoms": {"50 K": 0.8, "100 K": 3.8, "200 K": 11.2, "298 K": 17.5, "600 K": 31.7, "1000 K": 43.5}, "isochoric_heat_capacity_J_per_K_mol_atoms": {"50 K": 2.1, "100 K": 7.2, "200 K": 14.0, "298 K": 17.7, "600 K": 22.3, "1000 K": 23.9}, "isochoric_specific_heat_at_298_K_J_per_g_K": 0.775, "mean_on_site_force_constant_N_per_m": {"Na": 60, "Ca": 144, "Si": 739, "O": 288}, "rms_displacement_along_one_axis_at_298_K_Å": {"Na": 0.112, "Ca": 0.086, "Si": 0.071, "O": 0.091}, "rms_displacement_along_one_axis_at_0_K_Å": {"Na": 0.065, "Ca": 0.048, "Si": 0.042, "O": 0.058}, "rms_displacement_by_axis_at_298_K_Å": {"Na": {"a": 0.12, "b": 0.107, "c": 0.109}, "Ca": {"a": 0.091, "b": 0.081, "c": 0.086}, "Si": {"a": 0.073, "b": 0.067, "c": 0.074}, "O": {"a": 0.096, "b": 0.085, "c": 0.093}}}, "ground_state": {"method": "r²SCAN", "program": "dft", "energy_above_hull_meV_per_atom": 0, "magnetic_order": "none"}, "notes_on_the_results": {"notes": ["The zone's boundary is listed only where a wave doubles the cell. The softest mode there has 44% of its kinetic energy on Ca, 33% on O, 12% on Si and 11% on Na. Ca moves furthest."]}, "run_times": {"this_property": ["r²SCAN single point (36 atoms, 24 k-points): 37 s on 4 vCPUs (Intel Xeon).", "r²SCAN single point, 253 runs: from 7 s (36 atoms, 24 k-points) to 72 s (72 atoms, 12 k-points) on 16 vCPUs, summing to 1.8 h.", "r²SCAN DFPT permittivity and Born charges with their ground state (36 atoms, 24 k-points, further k-points of its own for the field's response): 36 s on 16 vCPUs (Intel Xeon).", "phonopy, phonon spectrum and thermal properties from given force constants (36 atoms): 40 s on 4 vCPUs (Intel Xeon).", "phonopy, phonon density of states from given force constants (36 atoms): 13 s on 4 vCPUs (Intel Xeon).", "phonopy, phonon dispersion from given force constants (36 atoms): 2 s on 4 vCPUs (Intel Xeon).", "Together these used 29 vCPU-hours."]}}